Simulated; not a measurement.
{"formula": "LiBaB9O15", "space_group": "R3c", "property": "piezoelectric response", "method": {"name": "r²SCAN, from the Berry phases and stresses of strained cells, the Born charges and the vibrations at Γ, at 0 K", "program": "dft", "known_error": "In our tests of r²SCAN on three crystals like wurtzite, d₃₃ was 2 to 20% from the measured one, and a soft crystal's coefficients, or those whose electrons' and atoms' parts largely cancel, can be much further off."}, "notes": ["The coefficients are the independent ones of one domain, in Voigt's notation, with x along a and y in the plane of a and b. e is for a held strain, and d for a free crystal. Both change sign in the inverted crystal.", "The remaining notes are on the crystal's structure and ground state.", "The gap in r²SCAN is typically 20 to 30% too narrow, by our tests."], "caution": "Some of these results are doubtful; see the notes after them.", "structure": {"cell": {"a": 11.001, "c": 17.074}, "sites": [["Li", "6a", 0, 0, -0.0001], ["Ba", "6a", 0, 0, 0.2389], ["B", "18b", -0.0014, 0.43, 0.4831], ["B", "18b", 0.0656, 0.2684, 0.4222], ["B", "18b", 0.1296, 0.3984, 0.2111], ["O", "18b", 0.0168, 0.2682, 0.2053], ["O", "18b", 0.079, 0.3972, 0.4273], ["O", "18b", 0.1048, 0.5513, 0.0267], ["O", "18b", 0.1603, 0.4958, 0.1506], ["O", "18b", 0.2184, 0.4405, 0.2729]], "relaxed_in": "r²SCAN", "starting_structure": "a measured one from the Crystallography Open Database"}, "values": {"largest_longitudinal_e_C_per_m2": null, "largest_longitudinal_d_pC_per_N": null, "largest_shear_d_pC_per_N": null, "size_of_hydrostatic_d_pC_per_N": null, "largest_longitudinal_g_mV_m_per_N": null, "largest_thickness_coupling_k2_percent": null, "largest_shear_thickness_coupling_k2_percent": null, "largest_clamped_film_e31f_C_per_m2": null, "largest_harvesting_figure_GPa": null, "e_C_per_m2": null, "d_pC_per_N": null}, "ground_state": {"method": "r²SCAN", "program": "dft", "energy_above_hull_meV_per_atom": 0, "magnetic_order": "none"}, "notes_on_the_results": {"notes": ["The numbers that follow are only as calculated, and are too unsure to count as results. A small error in the forces would change the coefficients e by more than a quarter, mostly through the vibration at 43 cm⁻¹. That vibration's kinetic energy is 53% Ba, 23% O and 16% Li.", "Piezoelectric stress coefficients, with x along a and y in the plane of a and b: e₁₅ = −0.02, e₂₂ = 0.02, e₃₁ = −1.25 and e₃₃ = −0.65 C/m². Strain coefficients, for a free crystal, as calculated but too unsure to count: d₁₅ = 0.0, d₂₂ = 0.5, d₃₁ = −16.4 and d₃₃ = 5.3 pC/N.", "Elastic constants, with the atoms free and no field: C₁₁ = 64.8, C₁₂ = 22.8, C₁₃ = 35.6, C₃₃ = 98.2, C₄₄ = 27.6 and C₁₄ = 14.0 GPa.", "The longitudinal e is largest in size along (x, y, z) = (0.00, −0.58, 0.81), at −0.71 C/m². Of that, 0.00 comes from the electrons with the atoms held, and −0.71 from the atoms' shifts, to which the vibration at 43 cm⁻¹ (53% Ba, 23% O and 16% Li, by kinetic energy) gives −0.61.", "The coupling k² of a plate's longitudinal thickness vibration is too unsure to count as a result, since a strain or a vibration is so soft that a small error in its stiffness would change it by more than a quarter. A shear thickness vibration's k² is too unsure to count as a result, since a small error in the forces would change it by more than a quarter.", "A clamped film's transverse coefficient e₃₁,f is too unsure to count as a result, since a small error in the forces would change it by more than a quarter.", "The strain coefficients d are too unsure to count one by one, since together they would change by more than a quarter with C₁₁, C₂₂, … C₆₆ each 1 GPa stiffer and the vibrations stiffer by their likely error. Most of that change comes from the vibrations, the lowest of which is at 43 cm⁻¹. So stiffened, the largest longitudinal d would be 3.6 pC/N, a plate's largest voltage coefficient g would be 56.7 mV m/N and the largest shear coefficient would be 10.4 pC/N. The hydrostatic coefficient is too unsure to count as a result, since a small error in the forces would change it by more than a quarter. The least principal strain coefficient for a field along the polar axis is too unsure to count as a result, since a small error in the forces would change it by more than a quarter.", "Those oversensitive figures came out as follows: the longitudinal k² 5.5%, the shear k² 6.7%, e₃₁,f 1.09 C/m², e₃₁,f²/ε 8.1 GPa, the largest longitudinal d 5.8 pC/N, a plate's largest g 82.8 mV m/N, the largest shear coefficient 17.0 pC/N, the hydrostatic coefficient 27.5 pC/N and the least principal strain coefficient −5.3 pC/N."]}, "run_times": {"this_property": ["r²SCAN DFPT Γ-point phonons, permittivity and Born charges with their ground state (52 atoms, 3×3×3 k-mesh, further k-points of its own for the field's response): 4.6 min on 16 vCPUs (Intel Xeon).", "r²SCAN single point with Berry-phase polarisation (52 atoms, 3×3×3 k-mesh): 57 s on 4 vCPUs (Intel Xeon).", "r²SCAN single point with Berry-phase polarisation, 4 runs (52 atoms, 3×3×3 k-mesh): 18 to 35 s each on 16 vCPUs (Intel Xeon), summing to 1.7 min.", "Together these used 1.7 vCPU-hours."]}}